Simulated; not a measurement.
{"formula": "C9H12CuN2O7", "space_group": "P-1", "property": "refractive index and optical absorption", "method": {"name": "r²SCAN+rVV10 by independent particles, moved to HSE06's gap, without excitons, local fields, phonons or spin–orbit coupling", "program": "dft", "known_error": "We have no test on magnets, and in our tests on 54 other crystals with direct gaps over 1.2 eV, it missed the refractive index measured below the gap by 3% on average."}, "notes": ["The onsets share the error of HSE06's gap. In our tests on nine magnetic oxides of copper, HSE06's gap was always wider than the measured one, by 1.4 eV on average.", "Coordinates of k are in the reciprocal axes of the conventional cell.", "The remaining notes are on the crystal's structure and ground state.", "r²SCAN binds monovalent Cu in oxides too weakly against divalent Cu and the metal, by about 0.1 eV for each Cu atom in our test against measurement. So it makes Cu₂O unstable against CuO and Cu, though the real one is stable.", "Without a U, the gap in r²SCAN+rVV10 of a compound with moments on an open d shell can be several times too narrow.", "r²SCAN+rVV10 can choose the wrong magnetic order, or give one to a crystal that really has none."], "caution": "Some of these results are doubtful; see the notes after them.", "values": {"refractive_index_at_long_wavelengths": 1.65, "electronic_permittivity": 2.71, "refractive_index_at_589_nm": 1.67, "refractive_index_at_589_nm_by_polarisation": {"at 41° from b": 1.46, "at 51° from b": 1.74, "at 49° from a": 1.79}, "birefringence_at_long_wavelengths": 0.31, "birefringence_at_589_nm": 0.332, "abbe_number": 39, "onset_of_direct_absorption_at_1_per_μm_eV": 4.23, "onset_above_band_gap_eV": 0.03, "onset_of_direct_absorption_at_10_per_μm_eV": 5.69, "direct_absorption_at_589_nm_per_μm": 0, "efficiency_of_an_ideal_solar_cell_0.5_μm_thick_by_direct_absorption_percent": 0.0}, "structure": {"cell": {"a": 7.688, "b": 8.378, "c": 10.223, "alpha": 71.03, "beta": 84.02, "gamma": 66.08}, "sites": [["N", "2i", -0.0047, 0.0084, 0.1939], ["N", "2i", 0.4128, 0.5929, 0.2473], ["H", "2i", 0.0554, 0.8718, 0.8868], ["H", "2i", 0.0882, 0.0164, 0.7237], ["H", "2i", 0.0292, 0.7349, 0.4365], ["H", "2i", 0.0829, 0.3153, 0.1333], ["H", "2i", 0.1294, 0.3955, 0.2578], ["H", "2i", 0.1705, 0.2569, 0.8741], ["H", "2i", 0.2052, 0.4138, 0.5963], ["H", "2i", 0.2688, 0.0633, 0.487], ["H", "2i", 0.3729, 0.0161, 0.6241], ["H", "2i", 0.3486, 0.0964, 0.848], ["H", "2i", 0.3639, 0.66, 0.7071], ["H", "2i", 0.5107, 0.2162, 0.5225], ["Cu", "2i", 0.5017, 0.2872, 0.9327], ["C", "2i", 0.1652, 0.8876, 0.1807], ["C", "2i", 0.1648, 0.6438, 0.4097], ["C", "2i", 0.1868, 0.3549, 0.166], ["C", "2i", 0.1871, 0.5227, 0.0496], ["C", "2i", 0.2464, 0.7027, 0.2859], ["C", "2i", 0.2602, 0.466, 0.4967], ["C", "2i", 0.3654, 0.1815, 0.2072], ["C", "2i", 0.4319, 0.3541, 0.4564], ["C", "2i", 0.4962, 0.5777, 0.6698], ["O", "2i", 0.0628, 0.675, 0.0508], ["O", "2i", 0.2504, 0.0386, 0.5865], ["O", "2i", 0.2657, 0.9225, 0.0788], ["O", "2i", 0.3034, 0.5089, 0.9516], ["O", "2i", 0.2946, 0.229, 0.8311], ["O", "2i", 0.3752, 0.0693, 0.3246], ["O", "2i", 0.501, 0.1496, 0.1237]], "relaxed_in": "r²SCAN+rVV10", "starting_structure": "a measured one from the Crystallography Open Database"}, "ground_state": {"method": "r²SCAN+rVV10", "program": "dft", "energy_above_hull_meV_per_atom": 154, "magnetic_order": "ferromagnetic", "kind_of_order_is_decided_in_this_method": false}, "notes_on_the_results": {"notes": ["Every transition is moved up by 2.23 eV, which makes the least direct gap 4.22 eV, as in HSE06. The band gap in HSE06 is 4.20 eV, and without phonons nothing is absorbed between the two.", "The transition across r²SCAN+rVV10's least direct gap, at the zone-boundary point k = (0.5, 0, 0), is forbidden or nearly so: its Kane energy 2|p|²/m is under 0.01 eV. The first transition at that point whose mean Kane energy is 1 eV or more lies 2.03 eV higher.", "Some polarisation reaches 1 per μm at 4.22 eV, but from 4.33 to 4.82 eV none does, and only at 5.03 eV do they all. The first polarisation lies at 47° from a and the last at 46° from c, 56° apart. In between, the strongest absorption falls back to 0.00 per μm, at 4.54 eV.", "Up to 11 eV, the mean ε₂, smoothed by 0.1 eV, has 5 peaks, of which the lowest in energy and the most prominent are 0.28 at 5.0 eV, 2.6 at 6.5 eV, 2.0 at 7.5 eV and 1.6 at 9.5 eV.", "The shift exceeds the gap that it corrects, so the strength of the absorption near the edge is uncertain. Where that absorption is strong, the index is uncertain too, even at long wavelengths. In a magnet one shift for all transitions is crude, and those within an ion's own shell, which colour many such crystals, are missing. Local fields, which are strong in a molecule or a molecular ion, would lower the index most along its bonds, and can halve the birefringence, though they hardly changed a carbonate's.", "A weaker band lies below the main absorption, and the onset at 1 per μm may be either's.", "The remaining notes are on the crystal's structure and ground state.", "Its volume ends 7% smaller than in the measured structure from which it began. The calculation leaves out thermal and zero-point expansion.", "The magnetic order is undecided, since the lowest states are too close to rank with confidence."]}, "run_times": {"this_property": ["HSE06 single point with band energies (62 atoms, 18 k-points, bands at 9 k-points, spin-polarised): 2.0 min on 32 vCPUs (Intel Xeon).", "r²SCAN+rVV10 single point with independent-particle optics (62 atoms, 80 k-points, 263 bands, k·p interpolation between the k-points, spin-polarised): 8.2 min on 16 vCPUs (Intel Xeon).", "r²SCAN+rVV10 single point with independent-particle optics (62 atoms, 80 k-points, 1 k-point for the optics, 79 empty bands, spin-polarised): 3.0 min on 16 vCPUs (Intel Xeon).", "Together these used 4.1 vCPU-hours."]}}